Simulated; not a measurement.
{"material": "GaAs₀.₃₁₂₅P₀.₅₆₂₅Sb₀.₁₂₅/ZnSe on Ge(110)", "family": "junctions between semiconductors of different families", "design": {"substrate": "Ge", "face": "110", "first": "GaAs0.3125P0.5625Sb0.125", "second": "ZnSe"}, "junction": "GaAs₀.₃₁₂₅P₀.₅₆₂₅Sb₀.₁₂₅/ZnSe on Ge(110)", "substrate": "Ge", "face": "110", "method": "VASP. Each layer is strained to the substrate's lattice and relaxed in r²SCAN+rVV10. Its band edges are HSE06's, plus the shift that spin–orbit coupling gives the valence edge in r²SCAN. A superlattice of the two, relaxed in r²SCAN, lines them up. An alloy's conduction edge is the centre of its lowest unfolded valley. Its valence edge comes from the centre of its cell's three top levels, split again by the standard three-band formula, with its parents' calculated splitting under this strain and the cell's own strength of spin–orbit coupling.", "check_against_measurements": {"summary": "Against 14 measured junctions between families, the barrier for holes missed by 0.38 eV on average and by up to 0.75. Ten have germanium or its tin alloy as one side, six of them from one laboratory, and all ten steps came out too large in size. Only two join a III–V to a II–VI, and both came out about 0.2 eV too small. The other two, with silicon and copper chloride, came out 0.6 eV too small, and silicon-rich layers were left out of these rules after that was seen. Ten were measured on (001), where the offset depends on the interface's make-up, and all were calculated on (110). Barriers for electrons missed by 0.34 on average, their changes were no better than predicting none, and the gaps weren't scored.", "properties": {"barrier for holes": {"bar": "missed, with values 0.38 eV off on average against a bar of 0.34, though its error in a change is 0.17 where predicting no change has 0.49", "least_change_taken_as_resolved": "0.65 eV"}}, "failed": {"barrier for electrons": "an error in a change of 0.34 eV, against a bar of 0.17 and 0.33 for predicting no change"}}, "limits": "The atoms are at rest and the interfaces abrupt. Each layer is taken as coherent and uniform, whether or not it could be grown so. This method's gaps are mostly too small, by up to about 0.3 eV in cubic III–V compounds, 0.5 in cubic II–VI ones and 0.9 in ZnO, so it can close a narrow gap that is really open. Real interfaces between families mix and dope each other, which is left out. Against the centre of the top levels in cells of 256 atoms, in r²SCAN without spin–orbit coupling, an alloy's valence edge was mostly within 0.04 eV, but up to 0.12 too low in alloys of very unlike anions, whose highest, partly localised level lay up to 0.18 above it. The small cell also mixes the valleys, so the conduction edge can lie 0.3 eV above the cell's lowest level, and is then uncertain by about 0.1.", "definition": "A barrier is the step in energy that a carrier meets in passing from the first layer into the second, as the mean of the superlattice's two interfaces. For electrons it is the second layer's conduction edge less the first's, and for holes the first layer's valence edge less the second's.", "barriers_eV": {"HSE06": {"electrons": -0.155, "holes": 0.97}, "HSE06 with spin–orbit coupling": {"electrons": -0.155, "holes": 0.916}}, "alignment_as_calculated": "of type II, with electrons in the second layer and holes in the first, whose edges lie 1.40 eV apart, though its smaller barrier is near enough to zero for the method's error to change the type", "first_layer": {"material": "GaAs0.3125P0.5625Sb0.125", "cell": "one special quasirandom structure of 32 atoms", "unstrained_a_by_Vegards_law_A": 5.587, "mean_strain_in_plane_percent": 1.13, "strain_along_growth_axis_percent": -0.57, "mean_tensile_stress_in_plane_GPa": 2.0, "mean_bond_lengths_A": {"Ga–As": 2.462, "Ga–P": 2.388, "Ga–Sb": 2.58}, "band_gap_eV": {"HSE06": 1.627, "HSE06 with spin–orbit coupling": 1.558}, "HSE06_valleys_above_conduction_edge_eV": {"Γ": [0.0], "L": [0.04, 0.05, 0.2, 0.21], "Δ": [0.22, 0.2, 0.22], "X": [0.29, 0.24, 0.23]}, "splitting_of_top_two_valence_bands_from_its_parents_under_this_strain_eV": 0.09, "small_cells_own_highest_level_above_the_valence_edge_eV": 0.026, "structure_before_relaxing": {"cell_A": [[7.99, 0.0, 0.0], [0.0, 11.3, 0.0], [0.0, 0.0, 7.848]], "symbols": ["Ga", "P", "Ga", "As", "Ga", "P", "Ga", "P", "Ga", "As", "Ga", "P", "Ga", "P", "Ga", "P", "Ga", "As", "Ga", "As", "Ga", "P", "Ga", "As", "Ga", "Sb", "Ga", "Sb", "Ga", "P", "Ga", "P"], "positions_A": [[0.0, 0.0, 0.981], [0.0, 1.412, 2.943], [1.998, 2.825, 2.943], [1.998, 4.238, 0.981], [0.0, 0.0, 4.905], [0.0, 1.412, 6.867], [1.998, 2.825, 6.867], [1.998, 4.238, 4.905], [0.0, 5.65, 0.981], [0.0, 7.062, 2.943], [1.998, 8.475, 2.943], [1.998, 9.888, 0.981], [0.0, 5.65, 4.905], [0.0, 7.062, 6.867], [1.998, 8.475, 6.867], [1.998, 9.888, 4.905], [3.995, 0.0, 0.981], [3.995, 1.412, 2.943], [5.993, 2.825, 2.943], [5.993, 4.238, 0.981], [3.995, 0.0, 4.905], [3.995, 1.412, 6.867], [5.993, 2.825, 6.867], [5.993, 4.238, 4.905], [3.995, 5.65, 0.981], [3.995, 7.062, 2.943], [5.993, 8.475, 2.943], [5.993, 9.888, 0.981], [3.995, 5.65, 4.905], [3.995, 7.062, 6.867], [5.993, 8.475, 6.867], [5.993, 9.888, 4.905]]}, "structure_after_relaxing": {"cell_A": [[7.99, 0.0, 0.0], [0.0, 11.3, 0.0], [0.0, 0.0, 7.856]], "symbols": ["Ga", "P", "Ga", "As", "Ga", "P", "Ga", "P", "Ga", "As", "Ga", "P", "Ga", "P", "Ga", "P", "Ga", "As", "Ga", "As", "Ga", "P", "Ga", "As", "Ga", "Sb", "Ga", "Sb", "Ga", "P", "Ga", "P"], "positions_A": [[0.122, 0.126, 0.961], [0.03, 1.418, 2.976], [1.952, 2.844, 3.011], [1.978, 4.209, 0.948], [0.008, 0.006, 4.942], [0.028, 1.422, 6.848], [1.98, 2.77, 6.813], [1.972, 4.202, 4.949], [0.004, 5.689, 0.923], [0.047, 7.071, 2.974], [1.924, 8.65, 2.943], [1.965, 9.94, 0.94], [0.067, 5.622, 4.965], [0.026, 7.067, 6.841], [1.983, 8.484, 6.861], [1.976, 9.932, 4.943], [3.854, 0.066, 0.931], [3.967, 1.42, 2.973], [6.039, 2.782, 2.945], [6.017, 4.207, 0.941], [3.991, -0.049, 4.961], [3.964, 1.415, 6.844], [6.006, 2.707, 6.867], [6.012, 4.209, 4.942], [3.997, 5.606, 0.843], [3.974, 7.073, 2.964], [6.095, 8.518, 3.106], [6.006, 9.924, 0.959], [3.924, 5.534, 5.024], [3.963, 7.056, 6.83], [5.996, 8.353, 6.755], [6.017, 9.925, 4.971]]}}, "second_layer": {"material": "ZnSe", "cell": "four atoms", "unstrained_a_by_Vegards_law_A": 5.647, "mean_strain_in_plane_percent": 0.05, "strain_along_growth_axis_percent": -0.03, "mean_tensile_stress_in_plane_GPa": 0.1, "mean_bond_lengths_A": {"Zn–Se": 2.446}, "band_gap_eV": {"HSE06": 2.442, "HSE06 with spin–orbit coupling": 2.319}, "HSE06_valleys_above_conduction_edge_eV": {"Γ": [0.0], "L": [1.22, 1.22, 1.22, 1.22], "X": [1.38, 1.38, 1.39], "Δ": [1.51, 1.51, 1.51]}, "r2SCAN_splitting_of_top_two_valence_bands_eV": 0.002, "structure_before_relaxing": {"cell_A": [[3.995, 0.0, 0.0], [0.0, 5.65, 0.0], [0.0, 0.0, 3.992]], "symbols": ["Zn", "Se", "Zn", "Se"], "positions_A": [[0.0, 0.0, 0.998], [0.0, 1.412, 2.994], [1.998, 2.825, 2.994], [1.998, 4.238, 0.998]]}, "structure_after_relaxing": {"cell_A": [[3.995, 0.0, 0.0], [0.0, 5.65, 0.0], [0.0, 0.0, 3.992]], "symbols": ["Zn", "Se", "Zn", "Se"], "positions_A": [[0.0, 0.0, 0.998], [0.0, 1.412, 2.994], [1.998, 2.825, 2.994], [1.998, 4.238, 0.998]]}}, "superlattice_before_relaxing": {"cell_A": [[7.99, 0.0, 0.0], [0.0, 11.3, 0.0], [0.0, 0.0, 31.679]], "symbols": ["Ga", "P", "Ga", "As", "Ga", "P", "Ga", "P", "Ga", "As", "Ga", "P", "Ga", "P", "Ga", "P", "Ga", "As", "Ga", "As", "Ga", "P", "Ga", "As", "Ga", "Sb", "Ga", "Sb", "Ga", "P", "Ga", "P", "Ga", "P", "Ga", "As", "Ga", "P", "Ga", "P", "Ga", "As", "Ga", "P", "Ga", "P", "Ga", "P", "Ga", "As", "Ga", "As", "Ga", "P", "Ga", "As", "Ga", "Sb", "Ga", "Sb", "Ga", "P", "Ga", "P", "Zn", "Se", "Zn", "Se", "Zn", "Se", "Zn", "Se", "Zn", "Se", "Zn", "Se", "Zn", "Se", "Zn", "Se", "Zn", "Se", "Zn", "Se", "Zn", "Se", "Zn", "Se", "Zn", "Se", "Zn", "Se", "Zn", "Se", "Zn", "Se", "Zn", "Se", "Zn", "Se", "Zn", "Se", "Zn", "Se", "Zn", "Se", "Zn", "Se", "Zn", "Se", "Zn", "Se", "Zn", "Se", "Zn", "Se", "Zn", "Se", "Zn", "Se", "Zn", "Se", "Zn", "Se", "Zn", "Se", "Zn", "Se"], "positions_A": [[0.122, 0.126, 0.961], [0.03, 1.418, 2.976], [1.952, 2.844, 3.011], [1.978, 4.209, 0.948], [0.008, 0.006, 4.942], [0.028, 1.422, 6.848], [1.98, 2.77, 6.813], [1.972, 4.202, 4.949], [0.004, 5.689, 0.923], [0.047, 7.071, 2.974], [1.924, 8.65, 2.943], [1.965, 9.94, 0.94], [0.067, 5.622, 4.965], [0.026, 7.067, 6.841], [1.983, 8.484, 6.861], [1.976, 9.932, 4.943], [3.854, 0.066, 0.931], [3.967, 1.42, 2.973], [6.039, 2.782, 2.945], [6.017, 4.207, 0.941], [3.991, 11.251, 4.961], [3.964, 1.415, 6.844], [6.006, 2.707, 6.867], [6.012, 4.209, 4.942], [3.997, 5.606, 0.843], [3.974, 7.073, 2.964], [6.095, 8.518, 3.106], [6.006, 9.924, 0.959], [3.924, 5.534, 5.024], [3.963, 7.056, 6.83], [5.996, 8.353, 6.755], [6.017, 9.925, 4.971], [0.122, 0.126, 8.817], [0.03, 1.418, 10.832], [1.952, 2.844, 10.867], [1.978, 4.209, 8.804], [0.008, 0.006, 12.798], [0.028, 1.422, 14.704], [1.98, 2.77, 14.669], [1.972, 4.202, 12.805], [0.004, 5.689, 8.779], [0.047, 7.071, 10.83], [1.924, 8.65, 10.799], [1.965, 9.94, 8.796], [0.067, 5.622, 12.821], [0.026, 7.067, 14.697], [1.983, 8.484, 14.717], [1.976, 9.932, 12.799], [3.854, 0.066, 8.787], [3.967, 1.42, 10.829], [6.039, 2.782, 10.801], [6.017, 4.207, 8.797], [3.991, 11.251, 12.817], [3.964, 1.415, 14.7], [6.006, 2.707, 14.723], [6.012, 4.209, 12.798], [3.997, 5.606, 8.699], [3.974, 7.073, 10.82], [6.095, 8.518, 10.962], [6.006, 9.924, 8.815], [3.924, 5.534, 12.88], [3.963, 7.056, 14.686], [5.996, 8.353, 14.611], [6.017, 9.925, 12.827], [7.99, 0.0, 16.71], [7.99, 1.412, 18.706], [1.998, 2.825, 18.706], [1.998, 4.238, 16.71], [7.99, 0.0, 20.702], [7.99, 1.412, 22.698], [1.998, 2.825, 22.698], [1.998, 4.238, 20.702], [7.99, 0.0, 24.693], [7.99, 1.412, 26.689], [1.998, 2.825, 26.689], [1.998, 4.238, 24.693], [7.99, 0.0, 28.685], [7.99, 1.412, 30.681], [1.998, 2.825, 30.681], [1.998, 4.238, 28.685], [7.99, 5.65, 16.71], [7.99, 7.062, 18.706], [1.998, 8.475, 18.706], [1.998, 9.888, 16.71], [7.99, 5.65, 20.702], [7.99, 7.062, 22.698], [1.998, 8.475, 22.698], [1.998, 9.888, 20.702], [7.99, 5.65, 24.693], [7.99, 7.062, 26.689], [1.998, 8.475, 26.689], [1.998, 9.888, 24.693], [7.99, 5.65, 28.685], [7.99, 7.062, 30.681], [1.998, 8.475, 30.681], [1.998, 9.888, 28.685], [3.995, 0.0, 16.71], [3.995, 1.412, 18.706], [5.993, 2.825, 18.706], [5.993, 4.238, 16.71], [3.995, 0.0, 20.702], [3.995, 1.412, 22.698], [5.993, 2.825, 22.698], [5.993, 4.238, 20.702], [3.995, 0.0, 24.693], [3.995, 1.412, 26.689], [5.993, 2.825, 26.689], [5.993, 4.238, 24.693], [3.995, 0.0, 28.685], [3.995, 1.412, 30.681], [5.993, 2.825, 30.681], [5.993, 4.238, 28.685], [3.995, 5.65, 16.71], [3.995, 7.062, 18.706], [5.993, 8.475, 18.706], [5.993, 9.888, 16.71], [3.995, 5.65, 20.702], [3.995, 7.062, 22.698], [5.993, 8.475, 22.698], [5.993, 9.888, 20.702], [3.995, 5.65, 24.693], [3.995, 7.062, 26.689], [5.993, 8.475, 26.689], [5.993, 9.888, 24.693], [3.995, 5.65, 28.685], [3.995, 7.062, 30.681], [5.993, 8.475, 30.681], [5.993, 9.888, 28.685]]}, "superlattice_after_relaxing": {"cell_A": [[7.99, 0.0, 0.0], [0.0, 11.3, 0.0], [0.0, 0.0, 31.679]], "symbols": ["Ga", "P", "Ga", "As", "Ga", "P", "Ga", "P", "Ga", "As", "Ga", "P", "Ga", "P", "Ga", "P", "Ga", "As", "Ga", "As", "Ga", "P", "Ga", "As", "Ga", "Sb", "Ga", "Sb", "Ga", "P", "Ga", "P", "Ga", "P", "Ga", "As", "Ga", "P", "Ga", "P", "Ga", "As", "Ga", "P", "Ga", "P", "Ga", "P", "Ga", "As", "Ga", "As", "Ga", "P", "Ga", "As", "Ga", "Sb", "Ga", "Sb", "Ga", "P", "Ga", "P", "Zn", "Se", "Zn", "Se", "Zn", "Se", "Zn", "Se", "Zn", "Se", "Zn", "Se", "Zn", "Se", "Zn", "Se", "Zn", "Se", "Zn", "Se", "Zn", "Se", "Zn", "Se", "Zn", "Se", "Zn", "Se", "Zn", "Se", "Zn", "Se", "Zn", "Se", "Zn", "Se", "Zn", "Se", "Zn", "Se", "Zn", "Se", "Zn", "Se", "Zn", "Se", "Zn", "Se", "Zn", "Se", "Zn", "Se", "Zn", "Se", "Zn", "Se", "Zn", "Se", "Zn", "Se", "Zn", "Se", "Zn", "Se"], "positions_A": [[0.109, 0.136, 1.091], [0.029, 1.494, 3.036], [1.956, 2.909, 3.058], [1.969, 4.228, 0.988], [0.009, 0.068, 4.988], [0.031, 1.49, 6.884], [1.987, 2.838, 6.856], [1.978, 4.271, 4.993], [0.003, 5.669, 1.067], [0.047, 7.152, 3.026], [1.928, 8.723, 2.995], [1.96, 10.003, 1.005], [0.07, 5.687, 5.006], [0.031, 7.135, 6.876], [1.989, 8.548, 6.897], [1.981, 9.999, 4.991], [3.874, 0.053, 1.064], [3.974, 1.494, 3.026], [6.043, 2.851, 2.982], [6.029, 4.226, 0.958], [3.996, 11.317, 5.003], [3.971, 1.483, 6.88], [6.01, 2.778, 6.901], [6.013, 4.278, 4.977], [3.999, 5.562, 0.955], [3.979, 7.152, 2.985], [6.097, 8.604, 3.119], [6.018, 9.941, 0.928], [3.927, 5.609, 5.05], [3.969, 7.123, 6.864], [6.001, 8.422, 6.795], [6.019, 9.988, 5.005], [0.125, 0.188, 8.846], [0.037, 1.49, 10.849], [1.958, 2.918, 10.912], [1.982, 4.278, 8.846], [0.009, 0.087, 12.809], [0.008, 1.431, 14.747], [1.99, 2.742, 14.669], [1.976, 4.263, 12.87], [0.007, 5.754, 8.808], [0.055, 7.131, 10.856], [1.931, 8.714, 10.815], [1.972, 10.006, 8.822], [0.063, 5.693, 12.852], [0.01, 7.123, 14.724], [1.996, 8.442, 14.609], [1.979, 10.006, 12.802], [3.862, 0.13, 8.816], [3.968, 1.488, 10.848], [6.042, 2.845, 10.829], [6.02, 4.275, 8.83], [3.996, 11.325, 12.83], [3.992, 1.433, 14.733], [6.003, 2.719, 14.69], [6.018, 4.276, 12.825], [4.001, 5.674, 8.733], [3.973, 7.126, 10.867], [6.098, 8.568, 11.024], [6.011, 9.98, 8.871], [3.937, 5.601, 12.945], [3.99, 7.121, 14.75], [5.999, 8.431, 14.645], [6.022, 10.007, 12.876], [7.989, 0.004, 16.586], [7.986, 1.34, 18.661], [1.993, 2.755, 18.665], [2.001, 4.206, 16.674], [7.986, -0.061, 20.663], [7.984, 1.345, 22.666], [1.988, 2.757, 22.656], [1.99, 4.169, 20.661], [7.986, -0.064, 24.665], [7.983, 1.336, 26.673], [1.991, 2.742, 26.64], [1.99, 4.166, 24.653], [7.996, -0.094, 28.667], [8.02, 1.391, 30.633], [1.986, 2.862, 30.685], [1.999, 4.168, 28.618], [7.993, 5.692, 16.573], [7.988, 6.987, 18.669], [1.993, 8.402, 18.668], [2.001, 9.839, 16.665], [7.985, 5.583, 20.668], [7.984, 6.996, 22.666], [1.988, 8.413, 22.664], [1.99, 9.823, 20.661], [7.986, 5.584, 24.664], [7.984, 7.0, 26.662], [1.991, 8.411, 26.673], [1.99, 9.821, 24.67], [8.003, 5.573, 28.649], [8.03, 7.004, 30.656], [1.981, 8.555, 30.826], [1.999, 9.801, 28.692], [3.997, 0.021, 16.586], [3.992, 1.343, 18.666], [5.99, 2.759, 18.674], [5.991, 4.207, 16.681], [3.987, -0.063, 20.665], [3.986, 1.346, 22.666], [5.986, 2.757, 22.664], [5.987, 4.172, 20.669], [3.986, -0.065, 24.665], [3.994, 1.34, 26.67], [5.99, 2.759, 26.66], [5.987, 4.169, 24.661], [3.983, -0.074, 28.672], [3.971, 1.398, 30.651], [6.012, 2.814, 30.694], [5.99, 4.18, 28.649], [3.995, 5.703, 16.603], [3.991, 6.992, 18.692], [5.991, 8.399, 18.683], [5.989, 9.835, 16.692], [3.986, 5.579, 20.677], [3.986, 6.998, 22.665], [5.986, 8.407, 22.65], [5.988, 9.828, 20.662], [3.986, 5.579, 24.654], [3.991, 7.004, 26.64], [5.988, 8.413, 26.618], [5.987, 9.828, 24.635], [3.981, 5.58, 28.62], [3.945, 7.003, 30.619], [5.992, 8.374, 30.595], [5.985, 9.812, 28.61]]}, "run_times": ["r²SCAN+rVV10 relaxation of a strained layer in VASP, 2 runs (4 to 32 atoms): 89 to 1,819 s each on 16 vCPUs (AMD EPYC).", "r²SCAN and HSE06 levels of a strained layer in VASP, 2 runs (4 to 32 atoms): 162 to 2,008 s each on 16 vCPUs (AMD EPYC).", "r²SCAN levels of a strained layer, without and with spin–orbit coupling, in VASP, 2 runs (4 to 32 atoms): 37 to 562 s each on 16 vCPUs (AMD EPYC, Intel Xeon).", "r²SCAN relaxation of the superlattice in VASP, 2 runs (128 atoms): 3,776 to 4,252 s each on 60 vCPUs (AMD EPYC)."]}